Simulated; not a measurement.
{"formula": "Na2Sr3NpO6", "space_group": "C2/m", "property": "electric field gradients and quadrupole couplings", "method": {"name": "r²SCAN+U (U = 1 eV on Np)", "program": "dft", "known_error": "In our tests on 74 crystals, none a known magnet or with a U, 83 quadrupole couplings lay typically 10% from the measured ones, but small ones can be far off, and in four salts with nearly degenerate d orbitals Fe's Mössbauer splittings were mostly 1.6 to 3 times too large."}, "notes": ["The gradients are for atoms at rest. Vzz is the tensor's principal value of largest size. A coupling is the size of eQVzz/h, for the isotope's tabulated quadrupole moment Q (Stone, IAEA, INDC(NDS)-0833, 2021). A site's number counts its element's sites in the structure's order.", "Spin–orbit coupling is left out, which can move the gradients at and beside Np. In our tests it moved some heavy elements' by next to nothing, and Bi's in Bi₂Se₃ by over half.", "The gradients are those of the magnetic state, whose order, uneven filling of the orbitals or slight distortion can give a site a gradient or an asymmetry that the structure's symmetry forbids. Where it makes a site's atoms differ, the largest is given. An NQR line leaves out the hyperfine field of that order, which would split it.", "The remaining notes are on the crystal's structure and ground state.", "The ground state's moments on neptunium are the spins alone, without the orbital moments that spin–orbit coupling brings. The real moments on neptunium, and their order, may be quite different, or they may vanish.", "With spin–orbit coupling a gap in r²SCAN+U is usually too narrow, so it needn't be nearer the real one than the gap without.", "r²SCAN+U can choose the wrong magnetic order, or give one to a crystal that really has none."], "caution": "Some of these results are doubtful; see the notes after them.", "structure": {"cell": {"a": 6.149, "b": 10.621, "c": 6.074, "beta": 109.38}, "sites": [["Na", "4g", 0, 0.1656, 0], ["Sr", "2c", 0, 0, 0.5], ["Sr", "4h", 0, 0.3254, 0.5], ["Np", "2b", 0, 0.5, 0], ["O", "4i", 0.2823, 0, 0.2402], ["O", "8j", 0.2311, 0.3489, 0.2396]], "relaxed_in": "r²SCAN+U (U = 1 eV on Np)", "starting_structure": "a calculated one from the Alexandria database"}, "values": {"sites": {"Na": {"Vzz_1e21_V_per_m2": 0.56, "asymmetry": 0.27, "Vzz_axis": "at 58° to its shortest bond (to O)", "isotope": "23Na", "quadrupole_coupling_size_MHz": 1.41, "highest_NQR_line_MHz": 0.711}, "Sr1": {"Vzz_1e21_V_per_m2": -9.98, "asymmetry": 0.81, "isotope": "87Sr", "quadrupole_coupling_size_MHz": 73.6, "highest_NQR_line_MHz": 11.6}, "Sr2": {"Vzz_1e21_V_per_m2": -5.54, "asymmetry": 0.32, "isotope": "87Sr", "quadrupole_coupling_size_MHz": 40.8, "highest_NQR_line_MHz": 6.75}, "Np": {"Vzz_1e21_V_per_m2": null}, "O1": {"Vzz_1e21_V_per_m2": 0.63, "asymmetry": 0.45, "isotope": "17O", "quadrupole_coupling_size_MHz": 0.392, "highest_NQR_line_MHz": 0.113}, "O2": {"Vzz_1e21_V_per_m2": 0.69, "asymmetry": 0.45, "isotope": "17O", "quadrupole_coupling_size_MHz": 0.427, "highest_NQR_line_MHz": 0.123}}}, "ground_state": {"method": "r²SCAN+U", "program": "dft", "energy_above_hull_meV_per_atom": 21, "magnetic_order": "ferromagnetic", "kind_of_order_is_decided_in_this_method": false}, "notes_on_the_results": {"notes": ["In 10²¹ V/m², Vzz comes out as −9.52 (asymmetry 0.22) at Np. That isn't given as a value, since the f shell may be partly filled, and this calculation can't be relied on for which of its orbitals are filled.", "Where the asymmetry is near 1, Vzz's sign and axis say little.", "The remaining notes are on the crystal's structure and ground state.", "The magnetic order is undecided, since the lowest states are too close to rank with confidence.", "The gap depends on the order: in r²SCAN+U and on the same k-points, another state, with opposed spins and no net moment, has a gap that is 0.07 eV wider.", "The electrons with a U may settle in several states, and this is the lowest that a search found in this cell."]}, "run_times": {"this_property": ["r²SCAN+U single point with electric field gradients (12 atoms, 6×6×6 k-mesh, spin-polarised): 38 s on 16 vCPUs (Intel Xeon)."]}}